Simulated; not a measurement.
{"formula": "MgAuGa5", "space_group": "P4/mmm", "property": "Mössbauer parameters", "of": {"nucleus": "197Au"}, "method": {"name": "r²SCAN", "program": "dft", "known_error": "Those of linear gold(I) were 11 to 38% too small, and those of square-planar gold(III) up to 1.9 mm/s off, most of all where the measured one is near zero."}, "notes": ["Spin–orbit coupling is left out, which can move the gradients at and beside Au. In our tests it moved some heavy elements' by next to nothing, and Bi's in Bi₂Se₃ by over half.", "The line was fitted to shifts from −1.47 to +2.45 mm/s, so one outside that range may be further off."], "structure": {"cell": {"a": 4.379, "c": 6.782}, "sites": [["Mg", "1a", 0, 0, 0], ["Au", "1b", 0, 0, 0.5], ["Ga", "1c", 0.5, 0.5, 0], ["Ga", "4i", 0, 0.5, 0.2754]], "relaxed_in": "r²SCAN", "starting_structure": "a calculated one from the Alexandria database"}, "values": {"sites": {"Au": {"isomer_shift_mm_per_s": null, "quadrupole_splitting_mm_per_s": 0.69, "Vzz_1e21_V_per_m2": 6.52, "asymmetry": 0, "Vzz_axis": "along c"}}}, "ground_state": {"method": "r²SCAN", "program": "dft", "energy_above_hull_meV_per_atom": 148, "magnetic_order": "none"}, "notes_on_the_results": {"notes": ["The parameters are for atoms at rest. Velocities are for the γ ray of 77.3 keV. The splitting has the sign of eQVzz, for the ground level's tabulated quadrupole moment Q of +547 mb (Stone, IAEA, INDC(NDS)-0833, 2021).", "At Au the isomer shift comes out as +3.42 mm/s.", "At Au, a coarser mesh of k-points changes the quadrupole splitting by 0.12 mm/s.", "By Löwdin's projections in the DFT code, Au's d orbitals hold 9.51 electrons, and dxy + dx²−y² − (dxz + dyz)/2 − dz² is −0.02, with z along the axis of Vzz. These counts move charge from anions to cations, so they compare only between sites with like neighbours, and to about 0.03 electron. A positive imbalance makes Vzz more positive, but uneven p orbitals, which aren't counted, often outweigh it.", "The isomer shift is against a source in Pt, from the density at the nucleus by a straight line that is fitted to the measured shifts of 12 sites. It misses those by nearly a fifth of their range, so the shift isn't given as a value."]}, "run_times": {"this_property": ["r²SCAN single point with electric field gradients (7 atoms, 3,042 k-points): 56 s on 4 vCPUs (Intel Xeon).", "r²SCAN single point with electric field gradients on a coarser k-mesh as a check (7 atoms, 1,440 k-points): 31 s on 4 vCPUs (Intel Xeon).", "r²SCAN single point (7 atoms, 640 k-points): 14 s on 4 vCPUs (AMD EPYC).", "Together these used 6.7 vCPU-minutes."]}}